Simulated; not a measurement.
{"material": "amorphous Si₃N₄", "defect": "W in place of Si", "method": "These results are calculated by density functional theory, in the hybrid HSE06 unless a key names another functional. The film is modelled by 6 periodic cells, with no surface, which were chosen from 32 for a low energy, a wide gap and few dangling bonds. First learned NEP potentials quenched them from the melt at about 20 K/ps and a chosen density, with springs against gas molecules, and the learned PET-MAD-S 1.6 annealed those. r²SCAN then aged each by keeping whichever of over 100 local disturbances lowered it, and r²SCAN+rVV10 relaxed it to zero stress. Plain r²SCAN then relaxed its atoms once more. Each site is a random Si atom of a cell. The film only relaxes about the defect, and isn't melted or annealed with it, so an impurity that was there during growth may be bonded otherwise. Our plane-wave PAW DFT code relaxed each charge at fixed volume and spin, first in r²SCAN (500 eV) from distorted starts and from the neighbouring charges' structures, and then in HSE06 (450 eV) from the best of those, at Γ. Spin–orbit coupling and zero-point motion are left out. Charged cells have Kumagai and Oba's correction, and vertical levels that of Gake et al., both in our own code, with the film's dielectric constants from perturbation theory in r²SCAN, at Γ in one to three of its cells.", "known_error": "In our tests, mostly on vacancies, H and main-group guests in oxides and nitrides, a site's thermodynamic level in HSE06 moved by 0.05 eV in VASP at the same structures (root mean square), by 0.2 in a cell four times as large, and by 0.2 with 60% more starts, which moved a mean of six sites by 0.1. Most hardly moved, and a few by 1 eV or more. Those starts moved HSE06's vertical levels by 0.4 eV, and formation energies in both HSE06 and r²SCAN by 0.2, apart from two sites in Si₃N₄. Where we compared them, HSE06's gaps of such cells lay from about 1.5 eV under measured ones (SiO₂ and AlN) to about 1 over (Nb₂O₅), so whether a level near an edge is in a real film's gap isn't settled.", "check_against_measurements": "We found no measured level of an identified defect in an amorphous nitride. In HSE06, eleven vertical levels in amorphous oxides were 0.9 eV from measured absorption, photoemission and detrapping energies (root mean square), which misses our bar of 0.6, though an absorption also has the attraction that these leave out. The error in a change was 1.2 eV, against 2.1 for predicting none. HSE06's thermodynamic levels in two silicate glasses failed against redox potentials in melts: under 80% of pairs were in order, and changes were worse than predicting none. A melt compensates each charge and these cells don't, and the errors follow the defect's charge, by about 1 eV for each unit.", "definitions": "A level is the Fermi level at which two relaxed charges are equal in energy, whatever barrier lies between them. A vertical level keeps the atoms of its first charge, and has no attraction between electron and hole. Each method's edges are its own highest filled and lowest empty levels of the same cell with nothing added. They can be tail states, and they and the film's own traps can lie on the miscoordinated atoms that a fast quench leaves. U is the level at which a charge gains an electron less that at which it loses one. It is given only at sites where every carrier is on or beside the defect, and the spin on the W changes in both steps with no bond between anions made or broken, so its mean needn't be the difference of the mean levels. A carrier counts as spread if under about half of it lies in a sphere of 15 atoms' volume. So small a cell can't hold a shallow, hydrogen-like state. A state with no unpaired electron is spin-restricted. Each method has its own state of each charge, which is the lowest that it found, except that one with a spread carrier has to be 0.7 eV lower to count, and one with a carrier trapped elsewhere 0.5 eV. Charges that weren't tried can be lower, as the film itself can trap further carriers. A bond is any contact within 0.45 Å of the covalent radii's sum that no third atom bridges at over 80°. Formation energies have the Fermi level at the method's own valence edge, and exchange atoms with bcc W and Si. They leave out what the glass itself gained, where undoing the defect shows a gain. If the W held all the change, its formal valence would be the charge plus 4. An atom's spin or share is that in its Voronoi cell.", "charges_tried": ["+2", "+1", "0", "−1"], "site": "1 of 6", "place_angstrom": [2.7, 9.78, 9.67], "bonds_of_the_Si_that_was_there_in_r2scan": "N at 1.71, N at 1.72, N at 1.75, N at 1.77 Å", "the_host_cells_atoms_by_number_of_bonds_in_r2scan": {"N": {"2": 2, "3": 59, "4": 3}, "Si": {"4": 47, "5": 1}}, "structure_before_relaxing_made_from_the_r2scan_host": {"lattice_angstrom": [[10.575, -0.064, 0.261], [-0.064, 10.598, 0.263], [0.263, 0.264, 11.013]], "positions_angstrom": {"N1": [5.86, 10.84, 11.1], "N2": [1.04, 10.21, 10.11], "N3": [1.37, 6.85, 0.72], "N4": [6.43, 2.37, 1.78], "N5": [6.8, 9.66, 8.43], "N6": [8.39, 6.2, 10.45], "N7": [9.11, 1.7, 3.11], "N8": [3.41, 5.21, 10.64], "N9": [2.42, 2.71, 6.55], "N10": [6.67, 8.37, 11.04], "N11": [2.14, 8.82, 8.37], "N12": [4.31, 4.57, 7.54], "N13": [10.57, 7.93, 3.21], "N14": [2.46, 6.14, 8.75], "N15": [5.8, 4.85, 0.33], "N16": [7.61, 4.13, 3.67], "N17": [10.26, 10.36, 1.89], "N18": [6.0, 1.8, 7.98], "N19": [4.03, 0.7, 6.29], "N20": [7.78, 2.88, 6.27], "N21": [1.61, 2.52, 3.01], "N22": [7.38, 2.46, 10.07], "N23": [0.66, 5.0, 5.82], "N24": [8.38, 9.47, 3.97], "N25": [6.26, 0.21, 5.34], "N26": [8.85, 6.24, 7.53], "N27": [10.48, 2.3, 5.57], "N28": [8.78, 1.52, 8.12], "N29": [8.35, 6.68, 4.36], "N30": [3.2, 0.76, 8.81], "N31": [2.04, 1.33, 0.42], "N32": [7.31, 10.53, 1.84], "N33": [10.16, 8.44, 5.83], "N34": [1.06, 0.19, 6.83], "N35": [1.49, 5.61, 3.24], "N36": [4.04, 6.52, 1.69], "N37": [0.43, 5.0, 10.42], "N38": [5.37, 7.15, 4.33], "N39": [10.44, 2.09, 10.45], "N40": [3.53, 3.65, 1.97], "N41": [6.86, 6.54, 2.11], "N42": [10.54, 3.8, 8.13], "N43": [7.3, 8.27, 6.18], "N44": [0.49, 6.99, 7.58], "N45": [6.46, 5.39, 5.93], "N46": [9.54, 5.72, 2.01], "N47": [3.12, 4.54, 4.73], "N48": [3.68, 8.89, 10.78], "N49": [2.29, 3.32, 9.22], "N50": [8.63, 10.54, 10.34], "N51": [7.07, 4.43, 8.45], "N52": [9.64, 9.11, 8.41], "N53": [4.94, 8.86, 2.1], "N54": [4.69, 2.59, 10.42], "N55": [8.99, 0.14, 5.95], "N56": [4.15, 0.78, 2.23], "N57": [5.3, 2.98, 5.49], "N58": [2.66, 7.0, 5.89], "N59": [3.76, 9.32, 4.57], "N60": [6.28, 6.78, 8.38], "N61": [2.3, 9.06, 2.24], "N62": [4.75, 8.52, 6.75], "N63": [8.3, 3.71, 0.99], "N64": [0.56, 10.64, 4.13], "Si65": [5.8, 1.62, 9.67], "Si66": [0.72, 9.53, 2.73], "Si67": [7.63, 9.87, 5.49], "Si68": [2.42, 4.09, 3.21], "Si69": [3.72, 9.75, 2.94], "Si70": [4.95, 8.96, 0.35], "Si71": [2.12, 7.3, 7.59], "Si72": [0.77, 0.85, 11.01], "Si73": [4.17, 4.9, 0.93], "Si74": [7.39, 2.81, 8.03], "Si75": [10.58, 10.13, 5.98], "Si76": [6.89, 6.89, 5.23], "Si77": [8.92, 1.62, 9.87], "Si78": [9.34, 8.07, 4.35], "Si79": [0.84, 3.38, 6.35], "Si80": [9.26, 5.02, 0.46], "Si81": [5.87, 5.29, 7.54], "Si82": [10.4, 5.42, 7.49], "Si83": [5.35, 7.23, 2.63], "Si84": [7.79, 5.95, 8.82], "Si85": [7.97, 2.89, 2.5], "Si86": [0.63, 3.56, 9.45], "Si87": [6.81, 3.87, 5.22], "Si88": [6.26, 8.34, 7.6], "Si89": [1.91, 5.74, 4.95], "Si90": [9.7, 7.76, 7.34], "Si91": [5.56, 1.5, 6.33], "Si92": [8.32, 10.19, 8.65], "Si93": [6.71, 3.36, 0.37], "Si94": [8.81, 0.06, 2.5], "Si95": [3.34, 4.7, 8.97], "Si96": [7.46, 9.94, 11.36], "Si97": [8.1, 5.7, 3.0], "Si98": [3.16, 2.06, 9.98], "Si99": [0.45, 6.52, 2.19], "Si100": [6.74, 6.39, 0.4], "Si101": [1.89, 6.0, 10.43], "Si102": [9.05, 1.78, 6.37], "Si103": [2.88, 2.01, 1.82], "Si104": [3.81, 3.69, 6.05], "Si105": [0.2, 1.76, 3.68], "Si106": [4.66, 10.0, 5.84], "Si107": [2.61, 1.06, 7.12], "Si108": [0.65, 9.73, 8.48], "Si109": [2.79, 7.73, 1.17], "Si110": [4.08, 7.78, 5.33], "Si111": [5.81, 0.81, 1.54], "W112": [2.7, 9.78, 9.67]}}, "gap_in_hse06_ev": 4.44, "gap_in_r2scan_ev": 3.48, "levels": [{"charges": "+2/+1", "above_valence_edge_in_hse06_ev": 1.45, "below_conduction_edge_in_hse06_ev": 2.99, "above_valence_edge_in_r2scan_ev": 0.85}, {"charges": "+1/0", "above_valence_edge_in_hse06_ev": 2.27, "below_conduction_edge_in_hse06_ev": 2.17, "above_valence_edge_in_r2scan_ev": 1.66}, {"charges": "0/−1", "above_valence_edge_in_hse06_ev": 3.14, "below_conduction_edge_in_hse06_ev": 1.3, "above_valence_edge_in_r2scan_ev": 2.5}], "vertical_levels": [{"from_charge": "+2", "to_charge": "+1", "above_valence_edge_in_hse06_ev": 2.28, "below_conduction_edge_in_hse06_ev": 2.16}, {"from_charge": "+1", "to_charge": "+2", "above_valence_edge_in_hse06_ev": 0.46, "below_conduction_edge_in_hse06_ev": 3.98}, {"from_charge": "+1", "to_charge": "0", "above_valence_edge_in_hse06_ev": 3.25, "below_conduction_edge_in_hse06_ev": 1.18}, {"from_charge": "0", "to_charge": "+1", "above_valence_edge_in_hse06_ev": 1.29, "below_conduction_edge_in_hse06_ev": 3.15}, {"from_charge": "0", "to_charge": "−1", "above_valence_edge_in_hse06_ev": 4.24, "below_conduction_edge_in_hse06_ev": 0.19}, {"from_charge": "−1", "to_charge": "0", "above_valence_edge_in_hse06_ev": 1.51, "below_conduction_edge_in_hse06_ev": 2.93}], "u_by_charge_in_hse06_ev": {"+1": 0.82, "0": 0.87}, "states_in_hse06": [{"charge": "+2", "unpaired_electrons": 0, "lowest_of_the_charges_tried_at_fermi_levels": "below 1.45 eV", "formation_energy_in_r2scan_ev": 1.77, "correction_included_in_hse06_ev": 1.16, "bonds_of_the_added_W": "N at 1.72, N at 1.88, N at 1.89, N at 1.91 Å", "unpaired_electrons_tried_in_either_method": [0], "starts": {"HSE06": 1, "r²SCAN": 13}, "largest_force_ev_per_angstrom": 0.017, "relaxed_positions_of_atoms_that_moved_over_0.15_angstrom": {"N2": [1.0, 10.05, 9.95], "N5": [6.6, 9.75, 8.46], "N8": [3.39, 5.55, 10.36], "N11": [2.95, 8.7, 8.33], "N12": [4.28, 4.73, 7.5], "N14": [1.81, 5.97, 8.49], "N23": [0.81, 5.12, 6.02], "N26": [9.32, 6.3, 7.87], "N30": [3.2, 0.93, 8.7], "N31": [2.05, 1.19, 0.33], "N40": [3.35, 3.69, 1.72], "N44": [0.72, 8.06, 7.73], "N48": [3.76, 8.75, 10.96], "N52": [9.37, 9.27, 8.29], "N60": [6.46, 6.8, 8.36], "Si70": [5.01, 8.9, 0.49], "Si71": [2.2, 7.41, 7.46], "Si73": [4.09, 4.94, 0.76], "Si82": [10.78, 5.39, 7.85], "Si92": [8.12, 10.29, 8.68], "Si95": [3.18, 4.77, 8.82], "Si101": [1.72, 6.0, 10.41], "Si108": [0.45, 9.63, 8.33], "W112": [2.87, 9.8, 9.66]}}, {"charge": "+1", "unpaired_electrons": 1, "carriers": "on or beside the defect", "lowest_of_the_charges_tried_at_fermi_levels": "above 1.45 eV and below 2.27 eV", "formation_energy_in_r2scan_ev": 2.62, "correction_included_in_hse06_ev": 0.38, "bonds_of_the_added_W": "N at 1.77, N at 1.92, N at 1.92, N at 1.98 Å", "atoms_with_most_spin": [{"atom": "W112", "spin": 0.63}], "unpaired_electrons_tried_in_either_method": [1], "starts": {"HSE06": 1, "r²SCAN": 11}, "largest_force_ev_per_angstrom": 0.037, "relaxed_positions_of_atoms_that_moved_over_0.15_angstrom": {"N2": [1.0, 10.1, 10.0], "N5": [6.63, 9.77, 8.44], "N8": [3.38, 5.54, 10.37], "N11": [3.27, 8.51, 8.34], "N12": [4.29, 4.73, 7.52], "N14": [1.81, 5.95, 8.5], "N23": [0.82, 5.11, 6.03], "N26": [9.37, 6.32, 7.89], "N30": [3.2, 0.93, 8.68], "N40": [3.35, 3.69, 1.74], "N43": [7.45, 8.29, 6.22], "N44": [0.8, 8.1, 7.78], "N48": [3.71, 8.74, 10.99], "N52": [9.41, 9.27, 8.32], "N60": [6.48, 6.82, 8.36], "N62": [4.94, 8.51, 6.59], "Si71": [2.28, 7.43, 7.52], "Si73": [4.09, 4.95, 0.78], "Si82": [10.81, 5.38, 7.86], "Si84": [7.96, 5.97, 8.85], "Si90": [9.8, 7.91, 7.37], "Si92": [8.15, 10.29, 8.68], "Si95": [3.18, 4.76, 8.84], "Si101": [1.72, 6.0, 10.42], "Si108": [0.48, 9.67, 8.4], "Si109": [2.75, 7.62, 1.28], "W112": [2.89, 9.73, 9.57]}}, {"charge": "0", "unpaired_electrons": 0, "carriers": "on or beside the defect", "lowest_of_the_charges_tried_at_fermi_levels": "above 2.27 eV and below 3.14 eV", "formation_energy_in_r2scan_ev": 4.28, "bonds_of_the_added_W": "N at 1.80, N at 1.93, N at 1.96, N at 2.05 Å", "other_minima": [{"uncorrected_energy_over_this_in_hse06_ev": 0.03, "unpaired_electrons": 2}], "unpaired_electrons_tried_in_either_method": [0, 2], "starts": {"HSE06": 2, "r²SCAN": 21}, "largest_force_ev_per_angstrom": 0.024, "relaxed_positions_of_atoms_that_moved_over_0.15_angstrom": {"N8": [3.39, 5.52, 10.39], "N11": [3.46, 8.37, 8.37], "N12": [4.31, 4.72, 7.53], "N14": [1.84, 5.92, 8.51], "N23": [0.85, 5.12, 6.03], "N26": [9.41, 6.33, 7.91], "N30": [3.23, 0.96, 8.64], "N40": [3.37, 3.69, 1.76], "N43": [7.47, 8.29, 6.19], "N44": [0.9, 8.07, 7.75], "N48": [3.63, 8.75, 11.0], "N51": [7.22, 4.48, 8.43], "N52": [9.55, 9.29, 8.35], "N60": [6.51, 6.83, 8.34], "N62": [4.99, 8.54, 6.54], "Si71": [2.39, 7.4, 7.54], "Si73": [4.09, 4.95, 0.79], "Si82": [10.85, 5.39, 7.87], "Si84": [7.99, 5.98, 8.84], "Si90": [9.89, 7.92, 7.4], "Si95": [3.19, 4.73, 8.85], "Si101": [1.73, 5.99, 10.42], "Si109": [2.72, 7.63, 1.28], "W112": [2.94, 9.72, 9.45]}}, {"charge": "−1", "unpaired_electrons": 1, "carriers": "on or beside the defect", "lowest_of_the_charges_tried_at_fermi_levels": "above 3.14 eV", "formation_energy_in_r2scan_ev": 6.78, "correction_included_in_hse06_ev": -0.05, "bonds_of_the_added_W": "N at 1.80, N at 1.91, N at 2.00, N at 2.09, Si at 2.63 Å", "atoms_with_most_spin": [{"atom": "W112", "spin": 0.64}, {"atom": "N30", "spin": 0.11, "from_the_added_atom_angstrom": 1.9, "bonds": "Si at 1.70, Si at 1.75, W at 1.91 Å"}], "other_minima": [{"uncorrected_energy_over_this_in_hse06_ev": 0.07, "unpaired_electrons": 3}, {"uncorrected_energy_over_this_in_hse06_ev": 0.12, "unpaired_electrons": 1}], "unpaired_electrons_tried_in_either_method": [1, 3], "starts": {"HSE06": 3, "r²SCAN": 21}, "largest_force_ev_per_angstrom": 0.037, "relaxed_positions_of_atoms_that_moved_over_0.15_angstrom": {"N2": [1.11, 10.29, 9.91], "N5": [6.68, 9.77, 8.4], "N8": [3.35, 5.52, 10.4], "N11": [3.44, 8.38, 8.42], "N14": [1.82, 5.93, 8.52], "N23": [0.84, 5.07, 6.06], "N26": [9.44, 6.34, 7.93], "N30": [4.04, 0.88, 9.33], "N34": [0.98, 0.18, 6.59], "N40": [3.36, 3.73, 1.81], "N42": [10.66, 3.65, 8.21], "N44": [0.91, 8.18, 7.8], "N48": [3.67, 8.86, 10.98], "N49": [2.39, 3.28, 9.34], "N51": [7.23, 4.51, 8.44], "N52": [9.49, 9.3, 8.32], "N54": [4.97, 2.77, 10.61], "N55": [8.98, 0.22, 5.81], "N60": [6.51, 6.84, 8.33], "N62": [4.95, 8.53, 6.56], "N63": [8.11, 3.71, 0.96], "Si65": [5.65, 1.49, 9.61], "Si71": [2.36, 7.43, 7.59], "Si73": [4.08, 4.99, 0.8], "Si75": [10.51, 10.11, 5.84], "Si82": [10.84, 5.34, 7.89], "Si84": [7.99, 6.0, 8.85], "Si86": [0.68, 3.41, 9.54], "Si90": [9.92, 7.93, 7.42], "Si92": [8.2, 10.28, 8.68], "Si93": [6.39, 3.26, 0.28], "Si95": [3.19, 4.73, 8.86], "Si98": [3.39, 2.19, 10.22], "Si101": [1.7, 6.0, 10.43], "Si107": [2.54, 0.9, 7.01], "Si108": [0.59, 9.82, 8.3], "W112": [2.97, 9.89, 9.29]}}]}